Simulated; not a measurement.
{"property": "core-level binding energies and their shifts (XPS)", "surface": "bare cubic TaN(100), distorted", "species": "O3 (ozone), adsorbed whole. 2 of its O are each bonded to 1 Ta of the surface.", "structure_from": "r²SCAN+rVV10 in our DFT code relaxed it, after a search with a learned potential. It's the lowest structure found in which the adsorbate stays whole, but the search also met a lower product of a reaction. In that functional it lies at -6.08 eV from the clean slab and the free adsorbate.", "series": ["Core levels after adsorption of oxidants on bare cubic TaN(100), distorted, changing the oxidant", "Core levels after adsorption of O3 on the bare (100) faces of cubic nitrides and carbides, changing the compound"], "slab": "The slab was cut from the bulk crystal, with 3 atomic layers. The lowest is held at the bulk's places. The best arrangements from annealing with the learned potential PET-MAD-S were at most 0.01 eV lower in DFT. Here its cell has 48 Ta, 48 N and 3 O in all, on 1.54 nm², which makes 0.65 of the added species per nm². Real cubic TaN has vacancies. This perfect, thin slab distorts, which lifts one top N in four and lowers the energy by about 0.17 eV for each top Ta. That pattern is this cell's, not a measured one, and an adsorbate can change it. The clean face is metastable, as a rearranged form of a slab of 64 atoms lies about 0.9 eV lower in r²SCAN+rVV10.", "definition": "A binding energy is the energy that takes one electron out of that atom's core shell, with the other electrons relaxed and the nuclei held, as in the main line of an X-ray photoelectron spectrum (XPS). It counts from the Fermi level. For a shift from a gas, the clean face's work function is added. A shift is this line less the other, so that a positive one is a higher binding energy. Its initial-state part is the change in the depth of the shell's Kohn–Sham level without a hole, and its final-state part is the rest, which is negative where the hole is better screened. Satellites, multiplets and vibrations are left out.", "method": "Plane-wave PAW DFT in VASP 6.6.1, in r²SCAN, RPBE and PBEsol, all on that one structure, with a cutoff of 450 eV, real-space projectors, Gaussian smearing of 0.15 eV, a Γ-centred 3×3 mesh, and the Coulomb kernel cut off across the vacuum. The PAW files are Ta_pv, N_GW and O. Each energy is the difference of two self-consistent total energies, with and without the hole (ΔSCF). The hole is spherical and has no spin, and the rest of the core is frozen. The runs have no spin. The electron goes to the Fermi level. Our own classical correction, for a charge and its mirror image with the calculated dipole, takes out the repulsion of the hole's periodic images. Charges are Bader's, from critic2, and count the hole's own. They're only a rough guide to a shift, since a hole makes its atom's basin swell, and the border between two atoms of one element moves easily. So a species' gain of Bader electrons overstates what the hole draws from the slab, most of all where its atom is bonded to the surface. A bond here is a distance within about 0.4 Å of the sum of two covalent radii.", "scale": "The calculation gives only differences, so each functional is made to match one measured line of each element, which no shift depends on: O 1s at 539.9 eV in H2O gas (as given by Ozaki et al., 2016); Ta 4f7/2 at 21.6 eV from the Fermi level in tantalum (as given by the X-Ray Data Booklet); N 1s at 405.52 eV in NH3 gas (as given by Jana and Herbert, 2023).", "known_errors": "Our lab check was on faces of metals, clean and with atoms or small molecules. r²SCAN missed 19 measured shifts of the substrate's own top atoms by 0.07 eV on average, or 20% of their mean size (RPBE by 0.06 eV and PBEsol by 0.06 eV), and by 0.1 at most, and had the right sign in 15 of the 15 of 0.2 eV or more. It missed 34 binding energies by 0.20 eV on average, or 0.05% (RPBE by 0.26 eV and PBEsol by 0.27 eV), and by 0.7 at most. In a change of those from one species or surface to another it missed by 0.29 eV, or 23% of the changes' mean size. That met our own marks. It had no case like this one, with such a species on this sort of substrate, so these values' errors may be larger. The scale of Ta is set in a metallic crystal, and carries over to other materials less well. On such scales r²SCAN's binding energies of gases were off from measurements by -0.1 to +0.1 eV for Sn, -1.2 to -0.3 eV for Ti, -1.1 to -0.3 eV for Cr, +0.3 to +0.4 eV for Fe and +0.2 to +0.9 eV for Co (at most 0.3%), and no other element was tested. A distance between such a line and another element's has that error too, and shifts between like compounds should be surer. On the molecules by which we chose the PAW files, r²SCAN's shifts differed on average from those of all-electron PySCF, whose whole core relaxes, by 0.03 eV for O (2%; 8 molecules; 0.05 eV in the final-state part alone), 0.19 eV for Ta (6%; 3 molecules; 0.07 eV in the final-state part alone) and 0.04 eV for N (1%; 8 molecules; 0.02 eV in the final-state part alone). In tests on Al, Cu or Ru, a line moved by 0.02 eV on average and 0.07 at most with the holes twice as far apart, at the same coverage (6 holes, in PBEsol); by 0.01 eV on average and 0.02 at most with a finer k-mesh (6 holes, in PBEsol); by 0.04 eV on average and 0.14 at most with a cutoff of 600 eV and exact projectors (6 holes, in r²SCAN). At the top of a tall species the holes' distance moved one by 0.11 eV. No thicker slab of a metal was tested. No shift of a surface species from a free molecule was checked against measurements, and such a one also has the error of the face's vacuum level. The lines are for this coverage, and include the field of the species in the other cells. In three PBEsol tests outside metals, a quarter of the coverage moved a line by 0.14 to 0.37 eV, or 14 to 27% of the species' change to the vacuum level. A line also depends on its structure: bonds 0.02 Å shorter moved one molecule's Hf 4f by 0.22 eV.", "substrate": {"about": "Its own lines are of a hole in a supercell of 128 atoms of the bulk crystal, at the slab's calculated lattice. The scales' crystals have lattices of their own, so even a pure metal's line can differ a little from the one that sets its scale.", "doubt": "Ta's levels in the clean slab's middle lie 0.8 eV higher than the bulk's, from the Fermi level in r²SCAN. So the slab is probably too thin, or too distorted, and its lines and shifts may be off by as much.", "binding_energy_eV": {"Ta 4f7/2": {"r²SCAN": 24.02, "RPBE": 23.92, "PBEsol": 23.89}, "N 1s": {"r²SCAN": 398.42, "RPBE": 398.45, "PBEsol": 398.64}}, "clean_face's_work_function_eV": {"r²SCAN": 3.28, "RPBE": 3.18, "PBEsol": 3.49}, "work_function_with_the_species_in_r²SCAN_eV": 3.87}, "lines": [{"line": "O 1s", "atom": "O1", "which_is": "O in O3, bonded to O, and to Ta of the surface", "atoms_like_it_with_itself": 2, "bond_lengths_ang": {"O": [1.45], "surface Ta": [1.94]}, "height_over_the_clean_face's_outermost_heavy_atom_ang": 1.5, "binding_energy_eV": {"r²SCAN": 531.28, "RPBE": 531.21, "PBEsol": 531.35}, "shifts": [{"from": "free O3's O bonded to O", "eV": {"r²SCAN": -7.19, "RPBE": -7.18, "PBEsol": -6.94}, "initial-state_part_in_r²SCAN_eV": -2.8, "final-state_part_in_r²SCAN_eV": -4.39}], "in_r²SCAN": {"bader_charge_without_and_with_the_hole_e": [-0.61, -0.42], "species'_gain_of_bader_electrons_with_the_hole": 0.76, "correction_for_the_hole's_images_already_included_eV": 0.0}}, {"line": "O 1s", "atom": "O2", "which_is": "O in O3, bonded to 2 O", "atoms_like_it_with_itself": 1, "bond_lengths_ang": {"O": [1.45, 1.45]}, "height_over_the_clean_face's_outermost_heavy_atom_ang": 2.2, "binding_energy_eV": {"r²SCAN": 532.5, "RPBE": 532.4, "PBEsol": 532.51}, "shifts": [{"from": "free O3's O bonded to 2 O", "eV": {"r²SCAN": -11.52, "RPBE": -11.45, "PBEsol": -11.25}, "initial-state_part_in_r²SCAN_eV": -6.15, "final-state_part_in_r²SCAN_eV": -5.37}], "in_r²SCAN": {"bader_charge_without_and_with_the_hole_e": [-0.05, -0.07], "species'_gain_of_bader_electrons_with_the_hole": 0.92, "correction_for_the_hole's_images_already_included_eV": 0.0}}, {"line": "Ta 4f7/2", "atom": "Ta3", "which_is": "surface Ta bonded to 5 N, and to O of the species", "atoms_like_it_with_itself": 2, "bond_lengths_ang": {"N": [2.2, 2.23, 2.25, 2.36, 2.38], "species O": [1.94]}, "height_over_the_clean_face's_outermost_heavy_atom_ang": -0.4, "binding_energy_eV": {"r²SCAN": 24.0, "RPBE": 23.82, "PBEsol": 23.77}, "shifts": [{"from": "the substrate's own line", "eV": {"r²SCAN": -0.02, "RPBE": -0.1, "PBEsol": -0.12}, "initial-state_part_in_r²SCAN_eV": -0.29, "final-state_part_in_r²SCAN_eV": 0.27}], "in_r²SCAN": {"bader_charge_without_and_with_the_hole_e": [2.04, 1.58], "correction_for_the_hole's_images_already_included_eV": 0.0}}], "agreement_of_the_functionals": {"shifts_whose_sign_they_agree_on": 2, "shifts_whose_sign_they_disagree_on": 0, "other_shifts_within_0.1_eV_of_zero_in_one_or_more": 1, "their_mean_span": "0.21 eV, or 3% of the shifts' mean size"}, "clean_face's_top_atoms'_binding_energies_in_r²SCAN_eV": ["Ta bonded to 5 N, 0.7 Å deep: 23.85"], "structure": {"about": "In Å, with z along the outward normal. The atoms with lines are numbered, and the rest of the species and the slab's nearest atoms follow.", "cell_ang": [[12.409, 0.0, 0.0], [0.0, 12.409, 0.0], [0.0, 0.0, 18.0]], "atoms": ["O1 0.00 0.00 0.00", "O2 0.43 -1.20 0.70", "Ta3 0.18 0.22 -1.92", "O 0.00 -2.39 0.00", "Ta 0.18 -2.61 -1.92", "N 1.85 -1.19 -1.75", "N 1.63 1.91 -1.88", "N -1.54 -1.20 -2.15", "N -1.46 1.91 -2.04", "N 0.12 0.50 -4.28", "Ta 1.47 -1.20 -4.02", "Ta 3.16 0.40 -2.19", "N 1.63 -4.30 -1.88", "Ta -1.31 -1.20 -4.29", "N -1.46 -4.30 -2.04", "Ta 1.81 1.90 -4.19", "Ta -3.11 0.46 -2.17", "Ta 0.24 3.58 -2.15", "Ta -1.57 1.88 -4.27"]}, "run_times": ["the ground state of a slab in VASP, in PBEsol and then RPBE and then r²SCAN (99 atoms): 2,057 s on 16 vCPUs (Intel Xeon).", "a core hole of a slab in VASP, in PBEsol and then RPBE and then r²SCAN, 3 runs (99 atoms): 2,123 to 2,524 s each on 16 vCPUs (AMD EPYC, Intel Xeon)."]}